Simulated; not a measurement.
{"formula": "Na4OIBr", "space_group": "I4mm", "property": "orbital make-up of the electronic states", "method": {"name": "r²SCAN, with Löwdin's projections of the states", "program": "our DFT code", "known_error": "In our tests on 61 crystals, our DFT code and VASP agreed within 0.05 eV on a centre and 1 point on a share nine times in ten, but another choice of orbitals often changes a share by 10 to 60% of itself, and typically moves a centre by 0.1 eV, or by 0.3 for an early metal's d and 0.7 for a metal's p."}, "notes": ["Our DFT code projects the states on free atoms' orbitals, made orthogonal by Löwdin's method, and our own script averages over energy, so counts and shares are approximate.", "A shell's centre is the mean energy of the middle 80% of its filled states, over all its element's atoms, and its marks are the means around their 10% and 90% points. Its count includes its share of the bonds, so a formally empty shell has one too.", "What a shell has below the lowest energy that is counted, as in the 2s bands of N, O and F, is left out, so its count can be short.", "Energies are from the valence-band top, and states are counted down to −12 eV. A shell may have gaps between its marks, so its centre is a mean and needn't be a level. Weight in a distant band can pull a mark far out, and the centre too.", "The shares of the highest filled and the lowest empty state are means over any states that are degenerate with them. Those within 0.3 eV can differ, since a flatter band nearby can outweigh that state.", "These states are calculated without spin–orbit coupling, which would split Br 4p and I 5p.", "The remaining notes are on the crystal's structure and ground state.", "The gap in r²SCAN is typically 20 to 30% too narrow, by our tests."], "caution": "Some of these results are doubtful; see the notes after them.", "values": {"filled_shells": {"O 2p": {"electrons_per_atom": 5.4, "centre_eV": -0.22, "lower_mark_eV": -0.4, "upper_mark_eV": -0.1}, "I 5p": {"electrons_per_atom": 5.7, "centre_eV": -2.6, "lower_mark_eV": -3.4, "upper_mark_eV": -2.0}, "Br 4p": {"electrons_per_atom": 5.7, "centre_eV": -2.9, "lower_mark_eV": -3.4, "upper_mark_eV": -2.3}}, "shares_within_0.3_eV_of_the_valence_band_top_percent": {"O 2p": 89, "I 5p": 3, "Br 4p": 2, "the rest": 7}, "shares_within_0.3_eV_of_the_conduction_band_bottom_percent": {"O 2p": 2, "I 5p": 1, "Br 4p": 1, "the rest": 96}, "shares_of_the_highest_filled_state_percent": {"O 2p": 92, "I 5p": 2, "Br 4p": 1, "the rest": 4}, "shares_of_the_lowest_empty_state_percent": {"the rest": 100}}, "structure": {"cell": {"a": 4.565, "c": 15.455}, "sites": [["Na", "2a", 0, 0, 0], ["Na", "2a", 0, 0, 0.2927], ["Na", "4b", 0, 0.5, 0.1418], ["O", "2a", 0, 0, 0.1451], ["I", "2a", 0, 0, 0.8001], ["Br", "2a", 0, 0, 0.4992]], "relaxed_in": "r²SCAN", "starting_structure": "a calculated one from the Open Quantum Materials Database"}, "ground_state": {"method": "r²SCAN", "program": "our DFT code", "energy_above_hull_meV_per_atom": 7, "magnetic_order": "none"}, "notes_on_the_results": {"notes": ["The rest of the states lies in shells that aren't named, such as most elements' outer s, or in no orbital, as between the atoms. At the conduction-band bottom it is so large that the named shells are a poor description. Most metals' empty p shells aren't projected on, so their neighbours' counts and shares take in part of that weight."]}, "run_times": {"this_property": ["Our DFT code, r²SCAN single point with density of states (7 atoms, 6×6×6 k-mesh, 13×13×13 k-mesh for the density of states): 19 s on 16 vCPUs (Intel Xeon)."]}}